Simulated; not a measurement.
{"formula": "Cs2GeH4", "space_group": "P2_1/m", "property": "orbital make-up of the electronic states", "method": {"name": "r²SCAN+rVV10, with Löwdin's projections of the states", "program": "our DFT code", "known_error": "In our tests on 61 crystals, our DFT code and VASP agreed within 0.05 eV on a centre and 1 point on a share nine times in ten, but another choice of orbitals often changes a share by 10 to 60% of itself, and typically moves a centre by 0.1 eV, or by 0.3 for an early metal's d and 0.7 for a metal's p."}, "notes": ["Our DFT code projects the states on free atoms' orbitals, made orthogonal by Löwdin's method, and our own script averages over energy, so counts and shares are approximate.", "A shell's centre is the mean energy of the middle 80% of its filled states, over all its element's atoms, and its marks are the means around their 10% and 90% points. Its count includes its share of the bonds, so a formally empty shell has one too.", "Energies are from the valence-band top, and states are counted down to −12 eV, or −17 for Cs 5p, Ge 4s and Ge 4p. A shell may have gaps between its marks, so its centre is a mean and needn't be a level. Weight in a distant band can pull a mark far out, and the centre too.", "The shares of the highest filled and the lowest empty state are means over any states that are degenerate with them. Those within 0.3 eV can differ, since a flatter band nearby can outweigh that state.", "The empty d shell of Cs isn't projected on, so the other atoms' shares take in part of that weight.", "These states are calculated without spin–orbit coupling, which would split Cs 5p.", "The remaining notes are on the crystal's structure and ground state.", "The gap in r²SCAN+rVV10 is typically 20 to 30% too narrow, by our tests."], "caution": "Some of these results are doubtful; see the notes after them.", "values": {"filled_shells": {"Cs 5p": {"electrons_per_atom": 6.0, "centre_eV": -8.48, "lower_mark_eV": -9.0, "upper_mark_eV": -8.1}, "Ge 4s": {"electrons_per_atom": 1.5, "centre_eV": -7.44, "lower_mark_eV": -9.7, "upper_mark_eV": -1.1}, "Ge 4p": {"electrons_per_atom": 2.9, "centre_eV": -2.5, "lower_mark_eV": -4.3, "upper_mark_eV": -1.1}, "H 1s": {"electrons_per_atom": 1.3, "centre_eV": -3.0, "lower_mark_eV": -9.2, "upper_mark_eV": -0.1}}, "shares_within_0.3_eV_of_the_valence_band_top_percent": {"H 1s": 79, "Ge 4p": 2, "Ge 4s": 1, "the rest": 17}, "shares_within_0.3_eV_of_the_conduction_band_bottom_percent": {"Ge 4p": 27, "H 1s": 19, "Ge 4s": 1, "the rest": 53}, "shares_of_the_highest_filled_state_percent": {"H 1s": 88, "Ge 4p": 1, "the rest": 11}, "shares_of_the_lowest_empty_state_percent": {"Ge 4p": 28, "H 1s": 20, "the rest": 51}}, "structure": {"cell": {"a": 7.68, "b": 4.976, "c": 10.698, "beta": 106.63}, "sites": [["Cs", "2e", 0.2006, 0.25, 0.4021], ["Cs", "2e", 0.7399, 0.25, 0.9562], ["Ge", "2e", 0.656, 0.25, 0.2949], ["H", "2e", 0.1084, 0.25, 0.1283], ["H", "2e", 0.6215, 0.25, 0.4364], ["H", "4f", 0.1951, 0.5197, 0.6631]], "relaxed_in": "r²SCAN+rVV10", "starting_structure": "a calculated one from the Alexandria database"}, "ground_state": {"method": "r²SCAN+rVV10", "program": "our DFT code", "energy_above_hull_meV_per_atom": 74, "magnetic_order": "none"}, "notes_on_the_results": {"notes": ["The highest energy at which Cs 5p holds most of the states is −8.03 eV, and the next band begins 4.15 eV above that.", "The rest of the states lies in shells that aren't named, such as most elements' outer s, or in no orbital, as between the atoms. At the conduction-band bottom it is so large that the named shells are a poor description. Most metals' empty p shells aren't projected on, so their neighbours' counts and shares take in part of that weight."]}, "run_times": {"this_property": ["Our DFT code, r²SCAN+rVV10 single point with density of states (14 atoms, 60 k-points, 528-point k-mesh for the density of states): 26 s on 16 vCPUs (Intel Xeon)."]}}